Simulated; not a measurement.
{"step": "MoBr4* → MoBr3* + Br*", "covered_by": "B*, 26 in the cell, or 23.2 a nm²", "face": "Mo(110)", "about": "Part of a network of reactions for the thermal atomic layer deposition of Mo on itself. The slab was cut from the crystal at rev-vdW-DF2's lattice (a = 3.149 Å), and is 6.7 Å thick, with its lowest 50% of atoms held. In rev-vdW-DF2's tests of this slab with Cl, CO and an adatom, a finer k-mesh than the energies' moved an energy of adsorption by up to 0.03 eV (1.5%), a wider cell (where the site was the same) by 0.02 eV (0.8%), and more held layers by 0.02 eV (0.9%), where the percentages are of those energies' mean size. ", "method": "Plane-wave PAW DFT in our DFT code. rev-vdW-DF2 made the structures and vibrations, from starts that learned potentials proposed, and r²SCAN+rVV10, optB88-vdW and RPBE are single points on those structures. optB88-vdW is close kin to rev-vdW-DF2, so their agreement shows little. RPBE has no dispersion, so it binds large fragments too weakly, to the slab and to each other. A star marks what is adsorbed. Energies are electronic, with no zero-point energy unless they say so. PET-MAD ran with D3 dispersion. The slab is Mo64, with its lowest 32 atoms held, in a cell of 1.12 nm² by 27.5 Å, with a dipole correction. Its k-mesh is 2×2 shifted for structures and 3×3 for energies, which are extrapolated from a Gaussian smearing of 0.2 eV. Each energy had a search for lower electronic states. rev-vdW-DF2's also tested for a magnet, and the other methods have spin only where it found one. In a bond or a structure the slab's atoms are marked (s) and the layer's (l), and z is from the slab's highest atom under the layer alone. Atoms count as bonded within 1.22 times the sum of their covalent radii plus 0.1 Å, and hollows of different stacking aren't told apart. Wavenumbers are with the slab held still, so by the reduced mass the stretch of a bond to one of its atoms is too low, by up to about half where that atom is much the lighter. The layer is held still too, so the stretch of a heavy atom's bond to one of its light atoms can be several times too low. The layer serves as the surface. Its atoms stay near their places in the lowest arrangement found in which all touch the slab, and none of the slab's moves by over about 1.8 Å. Each energy is taken against that layer alone. Whatever the equation names is added to the whole layer. Whether such a layer would form, or last at a process's temperature, isn't tested here. Each reactant and product is at its lowest found, in a cell of its own with the whole layer. But MoBr4* was sought by landing the free molecule, so a lower form may lie behind a barrier. A path may pass through such a form, and the values still count from the given one.", "the_layer_alone_in_rev-vdW-DF2": {"copies_by_their_bonds": {"B to 3 Mo": 22, "B to 4 Mo": 4}, "contacts_of_bonding_length_between_copies": {"B–B": 40}}, "search": "The learned potential PET-MAD began 18 scans and 40 guesses with the bonds half made, and refined the lowest. DFT tried 3 of its lowest paths, and a lower one may exist. Moves between sites are taken to be faster than the step.", "known_errors": ["Against 15 barriers of small molecules on Ru, Rh, Ir and NiAl, derived from measurements (three are those of functionals that match molecular beams, one of them RPBE), the mean absolute error was 0.41 eV (46% of the mean size) in rev-vdW-DF2, 0.50 (55%) in r²SCAN+rVV10, 0.35 (39%) in optB88-vdW and 0.16 (18%) in RPBE. On average rev-vdW-DF2 put the 7 from the gas 0.56 eV (77%) too low, the 5 splittings on the surface 0.29 eV (31%) too low and the 3 recombinations 0.28 eV (22%) too high. In rev-vdW-DF2, 29 differences between them of over 0.2 eV (0.87 on average) were 58% off, and 86% had the right sign. So rev-vdW-DF2 missed our pass mark (0.2 eV and 25%, with differences under 50% off and 85% right in sign). RPBE met it. Trends between faces are barely tested. No measured case had a halogen, a precursor or a large ligand, or was on Mo or a silicide.", "In all 26 whole reactions that were checked against tabulated enthalpies (of metal halides, carbonyls and RuO₄), all four methods put the way from the gaseous precursor to the film too far uphill, by a mean 1.6 to 1.9 eV a molecule (47% to 57% of the mean size). Their spread doesn't show this error, and how it's shared among the steps is unknown.", "That check is of clean faces. Among spectators only two values were checked, water's binding among O on Ru and CO's barrier to burning among O on Rh (with 0.44 of a layer, against the measured 0.5), and the mean absolute error was 0.18 eV (20% of the mean size) in rev-vdW-DF2, 0.33 (37%) in r²SCAN+rVV10, 0.18 (21%) in optB88-vdW and 0.27 (30%) in RPBE. These are too few for a pass.", "A lower arrangement may exist. A fragment that is no step's reactant has seldom had such a start.", "Of 161 random states and tops on covered faces, a search twice as long from another seed found one lower by over 0.1 eV for 29 (18%), by 1.12 eV at most, and only a higher one for 25. It found one for 1 of the 2 that had none.", "In 14 random cases with no spin in the narrower cells, VASP's r²SCAN+rVV10 gave the saddles' heights over their two ends within 0.008 eV of this program's on average (1.0% of their mean size), and 0.04 eV at worst."], "outcome": "In DFT a rough band between a minimum of the reactants and one of the products showed no saddle above both, so the top is the highest minimum on it.", "top_above_the_free_molecule_eV": {"covered": {"r²SCAN+rVV10": -1.08, "optB88-vdW": -1.42, "RPBE": 0.32, "signs": "differ, but only by RPBE's"}}, "in_rev-vdW-DF2": {"apart": {"Br*": "Br to 1 B"}, "along_the_path": {"before": {"eV_against_the_top_on_the_structures_mesh": 0.0, "parting_Mo1–Br2_Å": 2.72, "bonded": "Mo to 2 B; Br to 1 B"}, "top": {"eV_against_the_top_on_the_structures_mesh": 0.0, "parting_Mo1–Br2_Å": 2.72, "bonded": "Mo to 2 B; Br to 1 B"}, "after": {"eV_against_the_top_on_the_structures_mesh": -1.91, "parting_Mo1–Br2_Å": 4.59, "bonded": "Mo to 6 B and 1 Mo; Br to 2 B; Br to 1 B"}}, "at_the_top": {"bonds_to_the_slab_Å": {"Mo1–B(l)": [2.17, 2.64], "Br2–B(l)": [2.07]}, "own_bonds_Å": {"Mo1–Br2": 2.72, "Mo1–Br3": 2.53, "Mo1–Br4": 2.38, "Mo1–Br5": 2.39}, "bader_charge_e": 0.09, "bader_charges_e": {"Mo1": 1.33, "Br2": -0.32, "Br3": -0.41, "Br4": -0.26, "Br5": -0.26}, "work_function_eV": {"the_layer_alone": 5.95, "with_it": 5.77}, "structure_Å": "Mo1 0.00 0.00 3.67; Br2 -2.17 1.61 3.32; Br3 -0.95 0.52 5.96; Br4 2.04 1.06 4.25; Br5 -0.15 -2.33 4.19; B(l) 1.39 -0.90 1.61; B(l) -0.04 0.10 1.50; B(l) -2.94 2.16 1.48"}}, "notes": ["In rev-vdW-DF2 the minimum just before the top lies 0.78 eV below the lowest state that the reactant's own search found, so no energy or rate is taken from that state.", "The clean face's top is no saddle."], "run_times": ["a search for a fragment's layers with the learned potential PET-MAD (90 atoms): 1,291 s on 16 vCPUs (AMD EPYC).", "anneals by molecular dynamics, and relaxations with a learned potential, and not DFT (90 atoms): 108 s on one shared H100.", "relaxations with a learned potential, and not DFT (90 atoms): 1 s on one shared H100.", "rev-vdW-DF2 relaxation of a slab in our DFT code, 5 runs (90 atoms): 45 to 68 s each on 16 vCPUs (AMD EPYC).", "rev-vdW-DF2 single point on a slab in our DFT code, with a search for lower electronic states, 4 runs (90 to 95 atoms): 60 to 390 s each on 16 vCPUs (AMD EPYC, Intel Xeon).", "a search for a fragment's poses with the learned potential PET-MAD (95 atoms): 444 s on 16 vCPUs (Intel Xeon).", "a search for a step's saddles with the learned potential PET-MAD (95 atoms): 2,201 s on 16 vCPUs (Intel Xeon).", "rev-vdW-DF2 search for a saddle and its ends in our DFT code, with the learned potential PET-MAD choosing the steps (95 atoms): 8,457 s on 16 vCPUs (AMD EPYC).", "r²SCAN+rVV10 single point on a slab in our DFT code, with a search for lower electronic states, 2 runs (90 to 95 atoms): 189 to 398 s each on 16 vCPUs (AMD EPYC, Intel Xeon).", "optB88-vdW single point on a slab in our DFT code, with a search for lower electronic states, 2 runs (90 to 95 atoms): 83 to 91 s each on 16 vCPUs (Intel Xeon).", "RPBE single point on a slab in our DFT code, with a search for lower electronic states, 2 runs (90 to 95 atoms): 78 to 106 s each on 16 vCPUs (AMD EPYC, Intel Xeon).", "rev-vdW-DF2 force constants of an adsorbate by finite differences in our DFT code (95 atoms): 2,792 s on 16 vCPUs (Intel Xeon)."]}